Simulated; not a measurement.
{"step": "Rh(EtCp)* + H* → Rh* + EtCpH*", "abbreviations": {"EtCpH": "1-ethylcyclopentadiene, C7H10", "EtCp": "ethylcyclopentadienyl, C7H9"}, "face": "Rh(211)", "about": "Part of a network of reactions for the thermal atomic layer deposition of Rh on itself. The slab was cut from the crystal at rev-vdW-DF2's lattice (a = 3.811 Å), and is 8.4 Å thick, with its lowest 50% of atoms held. It has (111) terraces three atoms wide, between (100) steps. In rev-vdW-DF2's tests of this slab with Cl, CO and an adatom, a finer k-mesh than the energies' moved an energy of adsorption by up to 0.02 eV (1.3%), a wider cell (where the site was the same) by 0.006 eV (0.4%), and more held layers by 0.03 eV (1.7%), where the percentages are of those energies' mean size. The clean slab has no moment in rev-vdW-DF2, but r²SCAN+rVV10 has a magnetic state that is 2 meV an atom lower, which isn't used.", "method": "Plane-wave PAW DFT in our DFT code. rev-vdW-DF2 made the structures and vibrations, from starts that learned potentials proposed, and r²SCAN+rVV10, optB88-vdW and RPBE are single points on those structures. optB88-vdW is close kin to rev-vdW-DF2, so their agreement shows little, and RPBE has no dispersion, so it binds large fragments too weakly. A star marks what is adsorbed. Each fragment is alone in its cell on a clean face, where a film that grows is crowded and rough. Energies are electronic, with no zero-point energy unless they say so. The slab is Rh72, with its lowest 36 atoms held, in a cell of 1.07 nm² by 25 Å, with a dipole correction. Its k-mesh is 2×2 shifted for structures and 3×3 for energies, which are extrapolated from a Gaussian smearing of 0.2 eV. Each energy had a search for lower electronic states. rev-vdW-DF2's also tested for a magnet, and the other methods have spin only where it found one. Wavenumbers are with the slab held still, so by the reduced mass the stretch of a bond to one of its atoms is too low, by up to about half where that atom is much the lighter. Reactants and products are each at their lowest found, and apart, from runs that aren't among those timed here. Atoms count as bonded within 1.22 times the sum of their covalent radii plus 0.1 Å, and hollows of different stacking aren't told apart.", "search": "The learned potential PET-MAD began 32 scans, and refined the lowest. Another learned potential climbed from 32 copies of the lowest tops. DFT tried 2 of the lowest paths, and a lower one may exist. Moves between sites and conformers are taken to be faster than the step. One calculator jumped between all these structures, which is the likely cause of any warning on its trajectory's energy.", "known_errors": ["Against 15 barriers of small molecules on Ru, Rh, Ir and NiAl, derived from measurements (three are those of functionals that match molecular beams, one of them RPBE), the mean absolute error was 0.41 eV (46% of the mean size) in rev-vdW-DF2, 0.50 (55%) in r²SCAN+rVV10, 0.35 (39%) in optB88-vdW and 0.16 (18%) in RPBE. On average rev-vdW-DF2 put the 7 from the gas 0.56 eV (77%) too low, the 5 splittings on the surface 0.29 eV (31%) too low and the 3 recombinations 0.28 eV (22%) too high. In rev-vdW-DF2, 29 differences between them of over 0.2 eV (0.87 on average) were 58% off, and 86% had the right sign. So rev-vdW-DF2 missed our pass mark (0.2 eV and 25%, with differences under 50% off and 85% right in sign). RPBE met it. Trends between faces are barely tested. No measured case had a halogen, a precursor or a large ligand, or was on Mo or a silicide.", "In all 26 whole reactions that were checked against tabulated enthalpies (of metal halides, carbonyls and RuO₄), all four methods put the way from the gaseous precursor to the film too far uphill, by a mean 1.6 to 1.9 eV a molecule (47% to 57% of the mean size). Their spread doesn't show this error, and how it's shared among the steps is unknown.", "A random 162 steps were searched again on PET-MAD alone, about three times as hard and from another seed. In rev-vdW-DF2 its top was over 0.1 eV lower (about 14% of a typical barrier) in 24, and that much higher in 11. Only 10 of the lower ones were converged saddles that lead to the products, and those were at most 0.5 eV lower.", "As a test of the program alone, VASP made r²SCAN+rVV10 single points on the same structures for 1099 steps of smaller fragments without spin. Its barriers differed from our DFT code's by a mean 0.004 eV (0.6% of their mean size), and by at most 0.03."], "outcome": "The top is a saddle that was converged on DFT's forces, with a negative curvature along its mode. DFT relaxations from its two sides gave the structures before and after it. Those could stop at 0.05 eV/Å, so either may be a shelf and no true minimum. It's the highest point of a path of several stages, not all of which DFT followed. The saddle's mode hardly changes the reacting Rh–C or C–H distance, so it's mainly another motion, such as a turn, a slide or an approach to the slab.", "top_above_the_reactants_eV": {"rev-vdW-DF2": 1.11, "r²SCAN+rVV10": 1.19, "optB88-vdW": 1.08, "RPBE": 1.12, "range": "0.11 eV, 10% of their mean size (0.11 eV without RPBE)"}, "reaction_energy_eV": {"rev-vdW-DF2": 0.42, "r²SCAN+rVV10": 0.52, "optB88-vdW": 0.34, "RPBE": 0.35, "range": "0.18 eV, 44% of their mean size (0.18 eV without RPBE)", "signs": "agree"}, "rates": {"about": "By transition-state theory, at kT/h over the highest in free energy of the top and the two sides, with no tunnelling, diffusion or count of equivalent paths. Where two fragments meet, a constant is per site, and is to be multiplied by both coverages. The adsorbate's atoms vibrate harmonically on a rigid slab, with imaginary modes and those under 50 cm⁻¹ raised to that, which understates the entropy of what is loosely bound.", "°C": [200, 300, 400], "forward": {"rev-vdW-DF2_zero_point_change_to_the_top_eV": 0.09, "rev-vdW-DF2_prefactor_over_the_top_at_300_°C_per_s": "1.2e+12", "log10_rate_constant_per_s": {"rev-vdW-DF2": [-0.6, 1.6, 3.1], "r²SCAN+rVV10": [-1.5, 0.8, 2.5], "optB88-vdW": [-0.4, 1.8, 3.3], "RPBE": [-0.7, 1.5, 3.1], "range": [1.1, 1.0, 0.8], "range_without_RPBE": [1.1, 1.0, 0.8]}}, "backward": {"rev-vdW-DF2_zero_point_change_to_the_top_eV": -0.04, "rev-vdW-DF2_prefactor_over_the_top_at_300_°C_per_s": "1.6e+12", "log10_rate_constant_per_s": {"rev-vdW-DF2": [5.3, 6.5, 7.4], "r²SCAN+rVV10": [5.4, 6.6, 7.5], "optB88-vdW": [4.7, 6.1, 7.0], "RPBE": [4.5, 5.9, 6.8], "range": [0.9, 0.7, 0.7], "range_without_RPBE": [0.7, 0.5, 0.5]}}}, "in_rev-vdW-DF2": {"apart": {"Rh(EtCp)*": "Rh to 5 Rh; C to 1 Rh (×4)", "H*": "H to 2 Rh", "Rh*": "Rh to 5 Rh", "EtCpH*": "C to 1 Rh (×4)"}, "along_the_path": {"before": {"eV_against_the_top_on_the_structures_mesh": -0.18, "parting_Rh1–C16_Å": 2.41, "forming_C16–H18_Å": 1.16, "bonded": "Rh to 5 Rh; C to 1 Rh (×4)"}, "top": {"eV_against_the_top_on_the_structures_mesh": 0.0, "parting_Rh1–C16_Å": 2.65, "forming_C16–H18_Å": 1.14, "bonded": "Rh to 5 Rh; C to 1 Rh (×3); C to 2 Rh"}, "after": {"eV_against_the_top_on_the_structures_mesh": -0.1, "parting_Rh1–C16_Å": 2.85, "forming_C16–H18_Å": 1.13, "bonded": "Rh to 5 Rh; C to 1 Rh (×4)"}}, "at_the_top": {"bonds_to_the_slab_Å": {"Rh1–Rh(s)": [2.53, 2.54, 2.63, 2.65, 2.65], "C9–Rh(s)": [2.12], "C10–Rh(s)": [2.45, 2.46], "C12–Rh(s)": [2.17], "C14–Rh(s)": [2.15]}, "own_bonds_Å": {"C2–C6": 1.53, "C6–C9": 1.51, "C9–C10": 1.46, "C10–C12": 1.47, "C12–C14": 1.43, "C9–C16": 1.53, "C14–C16": 1.52, "Rh1–H18": 1.99}, "bader_charge_e": -0.1, "bader_charges_e": {"Rh1": 0.02, "C2": 0.02, "C6": 0.06, "C9": -0.07, "C10": -0.12, "C12": -0.08, "C14": -0.09, "C16": 0.01}, "work_function_eV": {"clean": 5.15, "with_it": 4.05}, "d_band_centre_of_the_bonded_atoms_when_clean_eV": -1.78, "largest_move_of_a_slab_atom_Å": 0.18, "wavenumbers_cm-1": "40i 78 96 115 117 126 150 174 208 254 278 305 362 397 461 542 618 723 737 750 784 821 871 882 923 939 965 1016 1024 1033 1048 1108 1166 1202 1247 1273 1302 1326 1348 1352 1395 1413 1434 1452 2508 2756 2836 2870 2936 2963 3017 3033 3070 3082", "structure_Å": "Rh1 0.00 0.00 0.72; C2 -3.64 0.82 3.04; H3 -4.49 1.22 3.61; H4 -2.71 1.15 3.53; H5 -3.64 1.31 2.04; C6 -3.72 -0.70 2.92; H7 -3.75 -1.14 3.94; H8 -4.66 -0.98 2.43; C9 -2.57 -1.34 2.18; C10 -2.69 -2.71 1.69; H11 -3.65 -3.25 1.75; C12 -1.40 -3.39 1.83; H13 -1.33 -4.48 1.92; C14 -0.42 -2.46 2.30; H15 0.51 -2.76 2.78; C16 -1.16 -1.22 2.77; H17 -1.22 -1.22 3.88; H18 -0.65 -0.22 2.59; Rh(s) -1.04 0.91 -1.40; Rh(s) 1.11 -0.81 -1.41; Rh(s) 1.41 1.73 -0.67; Rh(s) -0.28 -2.58 0.16; Rh(s) -2.44 -0.85 0.12; Rh(s) -2.77 -3.37 -0.67"}}, "notes_on_the_results": {"doubts": ["Rh(EtCp)* has a ring that lies on the slab, and holds its Rh by only one carbon, so it's well on the way to splitting."]}, "run_times": ["a search for a fragment's poses with the learned potential PET-MAD (89 atoms): 858 s on 16 vCPUs (AMD EPYC).", "a search for a step's saddles with the learned potential PET-MAD (90 atoms): 1,856 s on 16 vCPUs (AMD EPYC).", "rev-vdW-DF2 search for a saddle and its ends in our DFT code, with the learned potential PET-MAD choosing the steps (90 atoms): 3,852 s on 16 vCPUs (Intel Xeon).", "rev-vdW-DF2 relaxation of a slab in our DFT code (72 atoms): 34 s on 16 vCPUs (AMD EPYC).", "rev-vdW-DF2 single point on a slab in our DFT code, with a search for lower electronic states, 3 runs (72 to 90 atoms): 25 to 384 s each on 16 vCPUs (AMD EPYC).", "r²SCAN+rVV10 single point on a slab in our DFT code, with a search for lower electronic states, 2 runs (72 to 90 atoms): 122 to 243 s each on 16 vCPUs (AMD EPYC).", "optB88-vdW single point on a slab in our DFT code, with a search for lower electronic states, 2 runs (72 to 90 atoms): 38 to 78 s each on 16 vCPUs (AMD EPYC).", "RPBE single point on a slab in our DFT code, with a search for lower electronic states, 2 runs (72 to 90 atoms): 29 to 63 s each on 16 vCPUs (AMD EPYC, Intel Xeon).", "searches for saddles and their ends with a learned potential, and not DFT (90 atoms): 37 s on one shared H100.", "rev-vdW-DF2 force constants of an adsorbate by finite differences in our DFT code, 3 runs (90 atoms): 616 to 1,908 s each on 16 vCPUs (AMD EPYC, Intel Xeon)."]}